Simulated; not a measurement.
{"formula": "Hf5Rh6Pd", "space_group": "Immm", "property": "electric field gradients and quadrupole couplings", "method": {"name": "r²SCAN", "program": "our DFT code", "known_error": "In our tests on 74 crystals, 83 quadrupole couplings of various elements lay typically 10% from the measured ones, and within 25% four times in five, though small ones can be far off."}, "notes": ["The gradients are for atoms at rest. Vzz is the tensor's principal value of largest size. A coupling is the size of eQVzz/h, for the isotope's tabulated quadrupole moment Q (Stone, IAEA, INDC(NDS)-0833, 2021). A site's number counts its element's sites in the structure's order.", "Spin–orbit coupling is left out, which can move the gradients at and beside Hf. In our tests it moved some heavy elements' by next to nothing, and Bi's in Bi₂Se₃ by over half.", "The gradient at Pd is what is left of large parts that cancel. In our repeats of gradients over 0.3 × 10²¹ V/m² that passed our other checks, our DFT code's and VASP's sizes differed by over a quarter at 3 of 36 sites of Pd and 12 of 55 of Pt."], "caution": "Some of these results are doubtful; see the notes after them.", "values": {"sites": {"Hf1": {"Vzz_1e21_V_per_m2": -12.1, "asymmetry": 0.27, "Vzz_axis": "along a", "isotope": "177Hf", "quadrupole_coupling_size_MHz": 988, "highest_NQR_line_MHz": 210}, "Hf2": {"Vzz_1e21_V_per_m2": 7.9, "asymmetry": 0.15, "Vzz_axis": "along a", "isotope": "177Hf", "quadrupole_coupling_size_MHz": 643, "highest_NQR_line_MHz": 138}, "Hf3": {"Vzz_1e21_V_per_m2": -5.52, "asymmetry": 0.98, "isotope": "177Hf", "quadrupole_coupling_size_MHz": 450, "highest_NQR_line_MHz": 86.5}, "Rh1": {"Vzz_1e21_V_per_m2": 6.06, "asymmetry": 0.37}, "Rh2": {"Vzz_1e21_V_per_m2": -4.98, "asymmetry": 0.75}, "Pd": {"Vzz_1e21_V_per_m2": -4.12, "asymmetry": 0.94, "isotope": "105Pd", "quadrupole_coupling_size_MHz": 65.7, "highest_NQR_line_MHz": 17.6}}}, "structure": {"cell": {"a": 4.407, "b": 6.93, "c": 13.071}, "sites": [["Hf", "2a", 0, 0, 0], ["Hf", "4i", 0, 0, 0.3592], ["Hf", "4j", 0.5, 0, 0.1784], ["Rh", "4h", 0, 0.2825, 0.5], ["Rh", "8l", 0, 0.2318, 0.1705], ["Pd", "2d", 0.5, 0, 0.5]], "relaxed_in": "r²SCAN", "starting_structure": "a guess, made by putting other elements into another crystal's structure, and relaxing or resizing it with learned potentials"}, "ground_state": {"method": "r²SCAN", "program": "our DFT code", "energy_above_hull_meV_per_atom": 13, "magnetic_order": "none"}, "notes_on_the_results": {"notes": ["At Rh1, Rh2 and Pd, a coarser mesh of k-points may change the gradient by up to a quarter, or by 0.04 × 10²¹ V/m² where it is small.", "Where the asymmetry is near 1, Vzz's sign and axis say little."]}, "run_times": {"this_property": ["Our DFT code, r²SCAN single point with electric field gradients, 2 runs (12 atoms): 9 s (480 k-points) and 15 s (960 k-points) on 16 vCPUs (AMD EPYC)."]}}